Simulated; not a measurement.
{"formula": "Tl2CaCeSe4", "space_group": "P2/m", "property": "orbital make-up of the electronic states", "method": {"name": "r²SCAN+rVV10, with Löwdin's projections of the states", "program": "our DFT code", "known_error": "In our tests on 61 crystals, our DFT code and VASP agreed within 0.05 eV on a centre and 1 point on a share nine times in ten, but another choice of orbitals often changes a share by 10 to 60% of itself, and typically moves a centre by 0.1 eV, or by 0.3 for an early metal's d and 0.7 for a metal's p."}, "notes": ["Our DFT code projects the states on free atoms' orbitals, made orthogonal by Löwdin's method, and our own script averages over energy, so counts and shares are approximate.", "A shell's centre is the mean energy of the middle 80% of its filled states, over all its element's atoms, and its marks are the means around their 10% and 90% points. Its count includes its share of the bonds, so a formally empty shell has one too.", "Energies are from the valence-band top, and states are counted down to −12 eV, or −17 for Tl 6s, Tl 6p, Ce 5d and Se 4p. A shell may have gaps between its marks, so its centre is a mean and needn't be a level. Weight in a distant band can pull a mark far out, and the centre too.", "The shares of the highest filled and the lowest empty state are means over any states that are degenerate with them. Those within 0.3 eV can differ, since a flatter band nearby can outweigh that state.", "The rest of the states lies in shells that aren't named, such as most elements' outer s, or in no orbital, as between the atoms. Most metals' empty p shells aren't projected on, so their neighbours' counts and shares take in part of that weight.", "The empty d shell of Ca is projected on for the shares, and not for the counts.", "The d shells of Ca and Ce are wide enough to take in part of the neighbours' states, so their weight in the filled states can be too high.", "These states are calculated without spin–orbit coupling, which would split Ce 4f, Se 4p and Tl 6p, and could mix or swap the make-up of the band edges.", "The remaining notes are on the crystal's structure and ground state.", "r²SCAN leaves the 4f electron of trivalent Ce at the Fermi level, which can make an insulator a metal. A partly filled 4f shell has several states in r²SCAN, and a calculation can end in one that is up to 0.1 eV per atom above the lowest.", "The ground state's two gaps alone don't show whether spin–orbit coupling has inverted the bands.", "With spin–orbit coupling a gap in r²SCAN+rVV10 is usually too narrow, unless the bands are inverted, so it needn't be nearer the real one than the gap without."], "caution": "The crystal's structure or ground state is in some doubt; see the notes after the results.", "structure": {"cell": {"a": 7.247, "b": 4.258, "c": 7.977, "beta": 107.78}, "sites": [["Tl", "1a", 0, 0, 0], ["Tl", "1e", 0.5, 0.5, 0], ["Ca", "1f", 0, 0.5, 0.5], ["Ce", "1g", 0.5, 0, 0.5], ["Se", "2m", 0.2486, 0, 0.7086], ["Se", "2n", 0.2722, 0.5, 0.2908]], "relaxed_in": "r²SCAN+rVV10", "starting_structure": "a calculated one from the Alexandria database"}, "values": {"filled_shells": {"Tl 6s": {"electrons_per_atom": 1.9, "centre_eV": -4.49, "lower_mark_eV": -5.8, "upper_mark_eV": -0.9}, "Tl 6p": {"electrons_per_atom": 1.0, "centre_eV": null, "lower_mark_eV": null, "upper_mark_eV": -1.6}, "Ce 5d": {"electrons_per_atom": 2.1, "centre_eV": null, "lower_mark_eV": null, "upper_mark_eV": -1.3}, "Ce 4f": {"electrons_per_atom": 1.0, "centre_eV": -1.22, "lower_mark_eV": -2.2, "upper_mark_eV": -0.5}, "Se 4p": {"electrons_per_atom": 4.7, "centre_eV": -2.06, "lower_mark_eV": -3.7, "upper_mark_eV": -1.0}}, "shares_within_0.3_eV_of_the_valence_band_top_percent": {"Se 4p": 49, "Ce 4f": 28, "Tl 6s": 17, "Ce 5d": 2, "Ca 3d": 1, "Tl 6p": 1, "the rest": 2}, "shares_within_0.3_eV_of_the_conduction_band_bottom_percent": {"Ce 4f": 97, "Se 4p": 2, "Ce 5d": 1, "Tl 6p": 1}, "shares_of_the_highest_filled_state_percent": {"Ce 4f": 42, "Se 4p": 41, "Tl 6s": 15, "the rest": 2}, "shares_of_the_lowest_empty_state_percent": {"Ce 4f": 98, "Tl 6p": 1}}, "ground_state": {"method": "r²SCAN+rVV10", "program": "our DFT code", "energy_above_hull_meV_per_atom": 23, "magnetic_order": "none"}, "notes_on_the_results": {"notes": ["Part of Tl 6p lies far down, among the s bands, which pull its lower mark down to −12.2 eV, and can pull its centre too, which comes out at −4.17 eV, so neither is given as a value.", "Part of Ce 5d lies far down, among the s bands, which pull its lower mark down to −11.6 eV, and can pull its centre too, which comes out at −3.40 eV, so neither is given as a value.", "The remaining notes are on the crystal's structure and ground state.", "In r²SCAN+rVV10, a gap as narrow as this crystal's is often half the real one, or less.", "Its Ce comes out tetravalent, with no moment, which is doubtful in a compound without N, O, F or Cl: in our tests Ce was trivalent in all 30 such compounds that had a gap and a measured structure, though most of their formulas ask for that. So the real crystal, if it exists, may have moments on Ce, and then a narrower gap or none, whatever the method's usual error."]}, "run_times": {"this_property": ["Our DFT code, r²SCAN+rVV10 single point with density of states, 2 runs (8 atoms, 140 k-points, 832-point k-mesh for the density of states): 48 to 65 s each on 16 vCPUs (Intel Xeon).", "Of these, the runs added for the analysis of the shells (methods run: r²SCAN+rVV10) used 17 vCPU-minutes.", "Of these, the runs added for the analysis of the band edges (methods run: r²SCAN+rVV10) used 13 vCPU-minutes.", "A calculation may also rest on runs that weren't added for it."]}}